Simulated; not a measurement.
{"formula": "Cs2TlFeO4", "space_group": "I-4", "property": "phonon spectrum", "method": {"name": "harmonic phonons by finite displacements in r²SCAN+U", "program": "Our DFT code for the forces and phonopy 4.13 for the interpolation, with our own scripts for the force constants and sums", "known_error": "In our tests of r²SCAN, 11 of 136 crystals with a measured structure had an imaginary mode, and in 7 crystals whose lowest mode was at 20i to 73i cm⁻¹, VASP's lay within 9 cm⁻¹ of it."}, "notes": ["The force constants are from frozen waves at 4 distinct wavevectors, on a superlattice that is at least 12 Å across.", "The LO–TO splitting is from Born charges and ε∞ found by perturbation theory in our DFT code with PBEsol+U, on the crystal as relaxed in PBEsol+U, with a U of 3.5 eV on Fe, so the longitudinal modes and the highest frequency are less sure than the rest.", "The zone's boundary is listed only where a wave doubles the cell.", "The dispersion's lines are in the reciprocal axes of the conventional cell, and run from Γ up to the wave that doubles the primitive cell. A point with * is interpolated, which is least sure for the lowest branches, and can make a real mode imaginary. At ζ = 0 the longitudinal modes have their shift for that direction.", "A negative frequency is an imaginary one.", "Wavevectors q are in the reciprocal axes of the conventional cell.", "The vibrations are calculated without spin–orbit coupling, which can shift them with such heavy atoms.", "The remaining notes are on the crystal's structure and ground state.", "In our tests on oxides, the gap in r²SCAN with a U missed measured ones by 0.5 eV on average, and was about as often too wide as too narrow.", "r²SCAN+U can choose the wrong magnetic order, or give one to a crystal that really has none."], "caution": "Some of these results are doubtful; see the notes after them.", "values": {"has_imaginary_modes": true, "most_imaginary_frequency_cm-1": -24, "most_imaginary_at": "q = (0, 0, 1)", "highest_frequency_cm-1": 654, "optical_frequencies_at_gamma_cm-1": [63, 68, 68, 74, 79, 79, 95, 95, 117, 181, 183, 183, 234, 293, 347, 352, 352, 536, 568, 568, 647], "frequencies_at_zone_boundary_cm-1": {"q = (0, 0, 1)": [-24, -24, 47, 57, 63, 63, 82, 82, 84, 105, 105, 148, 186, 186, 219, 227, 290, 353, 359, 359, 567, 567, 640, 652], "q = (1/2, 1/2, 0)": [32, 32, 51, 57, 61, 74, 82, 83, 93, 101, 106, 133, 169, 178, 199, 243, 280, 343, 358, 374, 546, 558, 648, 654], "q = (1/2, 0, 1/2)": [37, 41, 46, 50, 55, 69, 84, 91, 99, 106, 113, 138, 170, 177, 196, 234, 278, 346, 352, 383, 546, 569, 637, 653]}, "dispersion_cm-1": {"(ζ, 0, 0)": {"ζ = 0": [0, 0, 0, 63, 68, 74, 75, 79, 86, 95, 97, 117, 181, 183, 210, 234, 293, 347, 352, 377, 536, 568, 635, 647], "ζ = 1/4*": [-15, 28, 52, 57, 61, 75, 78, 85, 86, 97, 104, 124, 174, 184, 204, 232, 287, 347, 351, 380, 539, 568, 636, 650], "ζ = 1/2*": [12, 38, 48, 56, 67, 74, 81, 86, 90, 107, 114, 132, 176, 185, 196, 230, 279, 342, 355, 383, 548, 569, 637, 654], "ζ = 3/4*": [21, 37, 39, 53, 60, 71, 76, 85, 90, 104, 108, 143, 184, 186, 207, 229, 284, 342, 358, 374, 561, 568, 639, 653], "ζ = 1": [-24, -24, 47, 57, 63, 63, 82, 82, 84, 105, 105, 148, 186, 186, 219, 227, 290, 353, 359, 359, 567, 567, 640, 652]}, "(ζ, ζ, 0)": {"ζ = 0": [0, 0, 0, 63, 68, 74, 75, 79, 86, 95, 97, 117, 181, 183, 210, 234, 293, 347, 352, 377, 536, 568, 635, 647], "ζ = 1/24*": [-7, 8, 14, 62, 69, 72, 76, 80, 86, 95, 97, 118, 180, 183, 209, 234, 293, 347, 352, 377, 536, 568, 635, 647], "ζ = 1/8*": [18, 22, 31, 59, 65, 74, 79, 82, 85, 96, 100, 121, 177, 183, 207, 234, 290, 347, 352, 378, 537, 567, 636, 648], "ζ = 1/4*": [37, 40, 47, 51, 63, 75, 79, 83, 85, 98, 109, 127, 170, 182, 202, 235, 284, 348, 350, 380, 540, 564, 640, 652], "ζ = 3/8*": [36, 37, 53, 55, 64, 73, 80, 84, 91, 99, 108, 131, 168, 180, 199, 240, 280, 345, 354, 377, 543, 560, 645, 654], "ζ = 1/2": [32, 32, 51, 57, 61, 74, 82, 83, 93, 101, 106, 133, 169, 178, 199, 243, 280, 343, 358, 374, 546, 558, 648, 654]}, "(0, 0, ζ)": {"ζ = 0": [0, 0, 0, 68, 68, 69, 74, 79, 79, 95, 95, 177, 181, 183, 183, 249, 293, 348, 352, 352, 568, 568, 609, 647], "ζ = 1/4*": [19, 19, 29, 62, 62, 66, 71, 77, 77, 99, 99, 169, 183, 183, 189, 247, 295, 348, 354, 354, 568, 568, 613, 648], "ζ = 1/2*": [27, 27, 53, 54, 54, 59, 68, 77, 77, 103, 103, 160, 184, 184, 199, 242, 295, 350, 356, 356, 568, 568, 622, 650], "ζ = 3/4*": [-11, -11, 50, 59, 60, 60, 77, 80, 80, 105, 105, 152, 185, 185, 210, 234, 292, 352, 358, 358, 567, 567, 634, 652], "ζ = 1": [-24, -24, 47, 57, 63, 63, 82, 82, 84, 105, 105, 148, 186, 186, 219, 227, 290, 353, 359, 359, 567, 567, 640, 652]}}, "density_of_states": {"bin_width_cm-1": 40, "percent_of_modes": [8, 20, 17, 4, 12, 4, 2, 3, 8, 4, 0, 0, 0, 4, 4, 3, 6], "percent_imaginary": 0.2}, "mean_frequency_cm-1": null, "zero_point_energy_meV_per_atom": null, "vibrational_entropy_J_per_K_mol_atoms": null, "isochoric_heat_capacity_J_per_K_mol_atoms": null}, "structure": {"cell": {"a": 6.295, "c": 8.206}, "sites": [["Cs", "2a", 0, 0, 0], ["Cs", "2c", 0, 0.5, 0.25], ["Tl", "2b", 0, 0, 0.5], ["Fe", "2d", 0, 0.5, 0.75], ["O", "8g", 0.117, 0.2736, 0.6299]], "relaxed_in": "r²SCAN+U (U = 2.5 eV on Fe)", "starting_structure": "a calculated one from the Alexandria database"}, "ground_state": {"method": "r²SCAN+U", "program": "our DFT code", "energy_above_hull_meV_per_atom": 35, "magnetic_order": "antiferromagnetic"}, "notes_on_the_results": {"notes": ["There are imaginary modes at 1 of the 4 wavevectors that were calculated. The lowest calculated mode is 24i cm⁻¹ at the zone-boundary point q = (0, 0, 1). It has 49% of its kinetic energy on Cs, 34% on O and 15% on Tl, and moves the atoms mostly perpendicular to c. O moves furthest. So the crystal would probably distort at 0 K, unless zero-point motion prevents it. Heat can make such a structure stable, which harmonic phonons can't show.", "The optical frequencies at Γ are without the shift of the longitudinal modes, which takes none above the highest.", "The sums over the modes don't count as values, since they need every mode to be real. With every imaginary mode, which is 0.2% of all, taken as a real one of the same size, the sums over the zone give a mean frequency of 227 cm⁻¹, a zero-point energy of 42.3 meV per atom, and at 298 K an entropy of 34.5 and a heat capacity of 21.7 J/(K·mol of atoms). The lowest gap in the spectrum runs from 219 to 227 cm⁻¹.", "The forces are those of its calculated antiferromagnetic order at 0 K."]}, "run_times": {"this_property": ["Our DFT code, r²SCAN+U single point (16 atoms, 64 k-points, spin-polarised): 39 s on 4 vCPUs (Intel Xeon).", "Our DFT code, r²SCAN+U single point, 58 runs (spin-polarised): from 8 s (16 atoms, 64 k-points) to 67 s (32 atoms, 32 k-points) on 16 vCPUs, summing to 35 min.", "Our DFT code, PBEsol+U single point, 2 runs (16 atoms, spin-polarised): 15 s (36 k-points) and 43 s (108 k-points) on 4 vCPUs (Intel Xeon).", "Our DFT code, PBEsol+U relaxation (16 atoms, 36 k-points, spin-polarised, 5 steps): 11 s on 16 vCPUs (AMD EPYC).", "Our DFT code, PBEsol+U single point with band energies, 2 runs (16 atoms, 108 k-points, spin-polarised): 12 s (bands at 18 k-points) and 30 s (bands at 54 k-points) on 16 vCPUs (Intel Xeon).", "Our DFT code, PBEsol+U DFPT permittivity and Born charges with their ground state (16 atoms, 72 k-points, further k-points of its own for the field's response, spin-polarised): 1.8 min on 16 vCPUs (Intel Xeon).", "phonopy, phonon spectrum and thermal properties from given force constants (8 atoms): 3 s on 4 vCPUs (Intel Xeon).", "phonopy, phonon density of states from given force constants (8 atoms): 2 s on 4 vCPUs (Intel Xeon).", "phonopy, phonon dispersion from given force constants (8 atoms): 1 s on 4 vCPUs (Intel Xeon).", "Together these used 10 vCPU-hours."]}}